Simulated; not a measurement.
{"formula": "PrMg3", "space_group": "Fm-3m", "property": "optical response and colour of a metal", "method": {"name": "r²SCAN", "program": "our DFT code", "known_error": "In our tests on 21 metals, its reflectance near 633 nm missed the measured one by 4 percentage points in the median, but by 19 to 28 in copper, TiN and AuAl₂, and in an earlier test by 38 in VN."}, "notes": ["The spectrum is that of independent particles, without local fields or spin–orbit coupling. The free electrons' damping isn't calculated, but taken as 0.1 eV. The transitions between bands are smeared by 0.1 eV, and their lifetimes, which would smooth peaks and dips, are left out.", "A reflectance is a flat surface's at normal incidence, and the colour is that of its mirror reflection in daylight. They and ε are means over polarisations. The film is free-standing and has that mean ε, and the sunlight is AM1.5G. The sphere is far smaller than the wavelength, and a value for a range is a mean over photon energy. The dip is the lowest clear local minimum from 390 to 750 nm, and its place is only rough.", "The 4f electrons of Pr are held in the core, so every transition from or to them is missing.", "The lowest plasmon is taken as the first energy at which ε₁ rises through zero with an ε₂ under 2, or under 5 if that zero is sharp. The strongest peak of energy loss can lie far higher. Over 8 eV ε₁ often grazes zero, so the plasmon can be many eV wide, and another zero could have counted. Its energy hasn't been tested against measurement.", "The remaining notes are on the crystal's structure and ground state.", "Pr is calculated as trivalent, with its 4f electrons held in the core, so their moment and levels are left out. Its PAW file is pslibrary's, regenerated with an added f projector that was set by agreement with VASP."], "caution": "The crystal's structure or ground state is in some doubt; see the notes after the results.", "structure": {"cell": {"a": 7.433}, "sites": [["Pr", "4a", 0, 0, 0], ["Mg", "4b", 0.5, 0.5, 0.5], ["Mg", "8c", 0.25, 0.25, 0.25]], "relaxed_in": "r²SCAN", "starting_structure": "a measured one from the Crystallography Open Database"}, "values": {"unscreened_plasma_energy_of_free_electrons_eV": 4.31, "lowest_plasmon_eV": 11.07, "interband_onset_eV": 0.45, "reflectance_percent": {"450 nm": 52, "550 nm": 58, "633 nm": 53, "650 nm": 55}, "permittivity_at_633_nm": {"ε1": -0.89, "ε2": 18}, "dip_in_reflectance": {"wavelength_nm": 420, "reflectance_percent": 45}, "interband_ε2": {"0.5 eV": 1.8, "0.75 eV": 12, "1 eV": 24, "1.25 eV": 31, "1.5 eV": 25, "2 eV": 18, "3 eV": 12, "5 eV": 4.7}, "plasmonic_quality_−ε1/ε2_at_633_nm": 0.05, "colour_CIELAB": {"L*": 80, "a*": -9, "b*": 3, "C*": 9}, "sunlight_absorbed_by_an_opaque_piece_percent": 44, "daylight_through_a_10_nm_film_percent": 21, "absorption_of_a_small_sphere_in_water_um2_per_um3": {"400 to 700 nm": 18, "700 to 1350 nm": 5.1}, "mean_interband_ε2_from_800_to_2500_nm": 20}, "ground_state": {"method": "r²SCAN", "program": "our DFT code", "energy_above_hull_meV_per_atom": 0, "magnetic_order_without_4f_moments": "none"}, "notes_on_the_results": {"notes": ["The mean ε₁ first rises through zero at 0.72 eV, but with an ε₂ of 15 that is too damped to count as a plasmon. The lowest zero that is sharp, or has little loss, is the plasmon at 11.07 eV.", "Up to 8 eV, the mean ε₂ of the transitions between bands has local peaks of 31 at 1.3 eV, 23 at 2.2 eV and 14 at 3.1 eV. It first reaches 1 at 0.45 eV. A clear window, in which it stays under 1 just above the plasmon, is looked for only where the plasmon lies under 5 eV.", "Between 0.5 and 5 eV, a small sphere of it in water absorbs with its most prominent peak at 2.79 eV, where its cross-section for each volume is 31 μm² per μm³ and ε is −3.1 + 9.6i. By 5 eV that cross-section has risen further, to 93. The sphere's plasmon needs ε₁ near −3.5 and a small ε₂.", "The remaining notes are on the crystal's structure and ground state.", "Learned potentials relaxed some other structures of this formula and put them higher, and DFT didn't calculate them, so one may still be lower."]}, "run_times": {"this_property": ["Our DFT code, r²SCAN single point with independent-particle optics (4 atoms, 8×8×8 k-mesh, 34 empty bands): 42 s on 4 vCPUs (AMD EPYC)."]}}